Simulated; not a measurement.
{"formula": "CdInSbTe", "space_group": "R3m", "property": "point defect", "of": {"defect": "Li on Cd's site"}, "method": {"name": "r²SCAN+rVV10 supercell at one k-point, searched from several starting structures in PBEsol, corrected for its size, and set against HSE06's band edges", "program": "VASP 6.6.1, with our DFT code for the band edges and the permittivity, and pydefect 0.10.1 for the correction", "known_error": "Twenty-four acceptors' levels were 0.26 eV from measured ones on average, and mostly too deep; formation energies were 0.5 eV off for Schottky and Frenkel pairs, nearly all in halides, and a like calculation of neutral oxygen vacancies was 0.8 eV off."}, "notes": ["Only the nearest neighbours are listed, so longer bonds may be left out.", "The remaining notes are on the crystal's structure and ground state.", "The ground state's two gaps alone don't show whether spin–orbit coupling has inverted the bands.", "Without spin–orbit coupling, a narrow gap in r²SCAN+rVV10 of a compound of Sb, Te, Hg or Tl can be too wide as well as too narrow.", "With spin–orbit coupling a gap in r²SCAN+rVV10 is usually too narrow, unless the bands are inverted, so it needn't be nearer the real one than the gap without."], "structure": {"cell": {"a": 4.605, "c": 22.666}, "sites": [["Cd", "3a", 0, 0, 0], ["In", "3a", 0, 0, 0.4961], ["Sb", "3a", 0, 0, 0.123], ["Te", "3a", 0, 0, 0.6217]], "relaxed_in": "r²SCAN+rVV10", "starting_structure": "a calculated one, made by putting other elements into a structure from the Materials Project or the Crystallography Open Database and relaxing it with the learned potential PET-OMat"}, "values": {"host_band_gap_eV": 0.81, "stable_charges": [0, -1], "transition_levels": [{"charges": "0/-1", "above_valence_band_eV": 0.03, "below_conduction_band_eV": 0.78, "kind": "shallow acceptor"}], "formation_energy_with_fermi_level_at_valence_band_top_eV": {"0": 0.84, "-1": 0.87}, "formation_energy_with_fermi_level_in_mid_gap_eV": 0.47, "growth_for_these_energies": {"favours_the_defect": "most", "chemical_potentials_from_elements_at_0_K_eV": {"Li": -1.5, "Cd": -0.49}, "in_equilibrium_with": ["the phases into which the crystal would decompose, in its place", "elemental Sb", "solid CdTe from the Materials Project", "solid InSb from the Materials Project", "solid Li₂Te from the Materials Project", "solid LiInTe₂ from the Materials Project"]}}, "ground_state": {"method": "r²SCAN+rVV10", "program": "our DFT code", "energy_above_hull_meV_per_atom": 17, "magnetic_order": "none"}, "notes_on_the_results": {"notes": ["Charges from +1 to −1 were calculated, in a supercell of 48 atoms whose images lie 12.2 Å apart. There, at one mean-value k-point, away from Γ, VASP relaxed seven defect structures with PBEsol, and then, with r²SCAN+rVV10, the best at each charge that the defect held. A relaxation stops, often at its first step in the second functional, once it is predicted to gain under 4 meV more in the first or 8 meV in the second, and that gain is counted. One that runs out of steps may have up to 50 meV left. The size correction (after Kumagai and Oba) uses a static permittivity of 13.3 to 13.8 by axis. Across a direct gap of only 0.54 eV that permittivity may be too large, and so the correction too small.", "Aligned by the mean electrostatic potential, HSE06's valence-band top lies 0.15 eV below r²SCAN+rVV10's, and its conduction-band bottom 0.15 eV above r²SCAN+rVV10's, whose gap is 0.51 eV with the supercell's settings. These values leave out spin–orbit coupling, which narrows the ground state's gap by 0.23 eV. Unless it is said below, a deep level stays put while those edges move, so its depth changes by that edge's shift.", "The level (0/−1) is shallow: no deeper state of its hole was found by a search that began in PBEsol, and a hydrogen-like model with a calculated band mass of 0.44 free-electron masses binds it by roughly 0.032 eV.", "At a charge of −1, it has 3 Te at 2.73 Å and 1 Sb at 2.75 Å, where Cd had 1 Sb at 2.79 Å and 3 Te at 2.85 Å.", "These energies put the crystal 17 meV per atom above its competing phases of other formulas, which is within the functional's error, so it is taken as level with them, which narrows the chemical potentials' range or fixes them."]}, "run_times": {"this_property": ["Our DFT code, r²SCAN single point, 2 runs (4 atoms): 4 s (64 k-points) and 8 s (256 k-points) on 4 vCPUs (Intel Xeon 6975P-C).", "Our DFT code, r²SCAN single point with band energies, 3 runs (4 atoms, 196 k-points): from 5 s (bands at 3 k-points) to 24 s (bands at 98 k-points) on 4 vCPUs, summing to 34 s.", "Our DFT code, HSE06 single point (4 atoms, 108 k-points): 27 s on 16 vCPUs (AMD EPYC).", "Our DFT code, r²SCAN DFPT Γ-point phonons, permittivity and Born charges with their ground state (4 atoms, 256 k-points, further k-points of its own for the field's response): 2.1 min on 4 vCPUs (Intel Xeon 6975P-C).", "pydefect, finite-size charge corrections, 6 runs: 2 to 3 s each on 4 vCPUs (AMD EPYC), summing to 13 s.", "Its runs, timed or not, include those on the perfect crystal, and any on an element, but not those behind its hull of competing phases."]}}